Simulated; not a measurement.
{"formula": "La4NS3Cl3", "space_group": "P6_3mc", "property": "relaxed structure and formation energy", "method": {"name": "r²SCAN", "program": "dft", "known_error": "On compounds other than oxides and halides in our tests, it missed measured formation enthalpies by 0.06 eV per atom and volumes by 1.6% on average. Its competing phases and elements may have used any of our builds. Put on one zero, their energies agreed within 0.13 meV per atom in nine of ten, but about one magnetic run in fifty ended in another state."}, "notes": ["A learned potential took the relaxation's first steps, and DFT finished it. No distortion of lower symmetry was looked for, except any that an order of spins or orbitals brings, so the crystal may be unstable against one.", "The hull is built from a list of measured and predicted phases of these elements, in the same method. Most of those were relaxed by a learned potential and then loosely by DFT, which in a few left the potential's cell as it was.", "A label such as La1 counts that element's sites, in the structure's order.", "Our list of phases has no other structure of this formula, so none was compared.", "The gap in r²SCAN is typically 20 to 30% too narrow, by our tests."], "values": {"formation_energy_eV_per_atom": -2.561, "energy_above_hull_meV_per_atom": 0, "cohesive_energy_eV_per_atom": 5.59, "band_gap_eV": 3.36, "gap_is_direct": true, "least_direct_gap_eV": 3.36, "density_g_per_cm3": 4.71, "volume_Å3_per_atom": 24.75, "magnetic_order": "none", "dimensions_of_bonding": 3, "is_polar": true, "nearest_neighbours_Å": {"La–N": 2.31, "La–S": 2.88, "La–Cl": 2.98}, "neighbours": {"La1": "1 N at 2.42 Å, 3 S at 2.88 Å and 3 Cl at 3.34 Å [3 more S at 3.66 Å]", "La2": "1 N at 2.31 Å, 4 S (2 at 2.95 and 2 at 3.25 Å) and 3 Cl (1 at 2.98 and 2 at 3.00 Å)", "N": "4 La (3 at 2.31 and 1 at 2.42 Å)", "S": "5 La (1 at 2.88, 2 at 2.95 and 2 at 3.25 Å)", "Cl": "4 La (1 at 2.98, 2 at 3.00 and 1 at 3.34 Å)"}, "shortest_distances_of_other_pairs_Å": {"La–La": 3.75}, "lowest_mixture_of_other_formulas": [{"formula": "La2NCl3", "space_group": "Ibam", "share_of_atoms": 0.545, "formation_energy_eV_per_atom": -2.554, "structure_is_from": "the Materials Project"}, {"formula": "La2S3", "space_group": "Pnma", "share_of_atoms": 0.455, "formation_energy_eV_per_atom": -2.517, "structure_is_from": "the Materials Project"}], "energy_above_that_mixture_meV_per_atom": -24}, "structure": {"cell": {"a": 9.456, "c": 7.032}, "sites": [["La", "2b", "1/3", "2/3", 0], ["La", "6c", 0.2011, 0.7989, 0.4583], ["N", "2b", "1/3", "2/3", 0.3443], ["S", "6c", 0.4685, 0.5315, 0.7392], ["Cl", "6c", 0.1312, 0.8688, 0.0673]], "relaxed_in": "r²SCAN", "before_relaxation": {"source": "a calculated one from the Materials Project", "space_group": "P6_3mc", "cell": {"a": 9.457, "c": 7.021}, "sites": [["La", "2b", "1/3", "2/3", 0], ["La", "6c", 0.2012, 0.7988, 0.4583], ["N", "2b", "1/3", "2/3", 0.3444], ["S", "6c", 0.4687, 0.5313, 0.7389], ["Cl", "6c", 0.1316, 0.8684, 0.0666]]}}, "notes_on_the_results": {"notes": ["Through its 1 N, 3 S and 3 Cl, La1 shares edges with 12 La. Through its 1 N, 4 S and 3 Cl, La2 shares faces with 2 La, edges with 8 La, and corners with 6 La.", "The formation energy is relative to double hcp La, N₂ molecules, orthorhombic S₈ and Cl₂ molecules.", "The relaxed crystal is itself among the listed phases, one from the Materials Project, and the Materials Project or the COD lists a sample in its space group.", "No moments survive from a start with parallel spins.", "The band gap is direct, at a point near k = (0.08, 0.03, 0). Here k is in the reciprocal axes of the conventional cell."]}, "run_times": {"relaxation_and_ground_state": ["The learned potential PET-MAD, first guess at the structure, which DFT may not use (22 atoms): 14 s on 4 vCPUs (AMD EPYC).", "r²SCAN single point, 2 runs (22 atoms): 36 s (96 k-points) and 55 s (36 k-points, spin-polarised) on 4 vCPUs (AMD EPYC).", "r²SCAN relaxation (22 atoms, 36 k-points, 6 steps): 19 s on 16 vCPUs (AMD EPYC).", "r²SCAN single point with band energies (22 atoms, 36 k-points, bands at 40 k-points): 31 s on 16 vCPUs (AMD EPYC).", "r²SCAN single point with band energies, 2 runs (22 atoms, 36 k-points): 26 s (bands at 3 k-points) and 42 s (bands at 14 k-points) on 4 vCPUs (AMD EPYC).", "Together these used 25 vCPU-minutes."]}}